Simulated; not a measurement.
{"film": "Ir", "face": "Ir(111)", "precursor": "Ir(EtCp)(CO)2", "co_reactants": ["CH3CH(CH3)OH"], "abbreviations": {"EtCpH": "1-ethylcyclopentadiene, C7H10", "EtCp": "ethylcyclopentadienyl, C7H9"}, "about": "A calculated cycle of thermal atomic layer deposition (ALD), in growth on one face of the film itself, so it says nothing of nucleation on another material. Its values are calculated, and use a measurement only where they say so. The precursor and the process may never have been tried, and volatility wasn't calculated. * marks an adsorbed species, (g) a gas and (s) a solid. Formulas show which atoms are joined, and no multiple bonds.", "caveat": "In rev-vdW-DF2's tests of this slab with Cl, CO and an adatom, a finer k-mesh than the energies' moved an energy of adsorption by up to 0.02 eV (1.0%), a wider cell (where the site was the same) by 0.05 eV (2.3%), and more held layers by 0.06 eV (2.9%), where the percentages are of those energies' mean size.", "series": ["Thermal ALD on Ir(111) with CH3CH(CH3)OH, in which the metal's precursor changes", "Thermal ALD on Ir(111) from Ir(EtCp)(CO)2, in which the co-reactant changes", "Thermal ALD from Ir(EtCp)(CO)2 and CH3CH(CH3)OH, in which the film or its face changes"], "conditions": "Ir(EtCp)(CO)2 at 10 Pa for 2 s, then CH3CH(CH3)OH at 100 Pa for 10 s, each followed by 5 s in vacuum.", "method": {"slab": "The slab was cut from the crystal at rev-vdW-DF2's lattice (a = 3.859 Å), and is 11.1 Å thick, with its lowest 67% of atoms held.", "dft": "Plane-wave PAW DFT in our DFT code. Each adsorbed fragment and each step was calculated alone on a slab about 11 to 14 Å wide. Learned potentials proposed poses and paths, and rev-vdW-DF2 gave the structures and the adsorbates' harmonic vibrations. r²SCAN+rVV10, optB88-vdW and RPBE are single points on those. optB88-vdW is close kin to rev-vdW-DF2, so their agreement shows little. RPBE has no dispersion, and can leave a molecule unbound on those structures, which acts as a false barrier to its landing, so its kinetics means little for bulky precursors.", "network": "The steps were listed by rule: the loss of each ligand, the scissions of small fragments, chosen transfers of H and of ligands, and the ways to volatile products. A step outside that list may be faster. A metal complex or silane that any of our cycles doses is taken only in the pose in which it lands, even where a step makes it on the face. Some have a form that is lower by 0.2 to about 2 eV, so such a step can be far too slow. A larger ligand breaks down only by the one or two routes that a rough search with the learned potential PET-MAD found easiest, and takes H in one order. That choice matters: for one Ru precursor, adding other cycles' carbon fragments cut the growth 7 to 600 times, and the precursor's own deposition thousands of times.", "rates": "Harmonic transition-state theory, on the adsorbates' own modes less a saddle's lowest, with those under 50 cm⁻¹ raised to that, and ideal gases with their full entropy. There's no tunnelling, and equivalent paths count once. Diffusion and a molecule's landing in its adsorbed state are assumed to have no barrier. An atom joins or leaves a solid, with no barrier, as a bare adatom. On a flat face a lone one usually lies well above the solid, so the last ligand may leave more easily at a real step or island. A metal atom can also do so with one of the face's O, as at a kink, and in a further run with one halogen. Either can give etching, which may or may not be real. Where DFT's layers of a compound film's own elements, or of Al or Zn, gather into islands, atoms also pass straight between those and the solids, which can speed etching as well as growth, though a step's values are a lone adatom's. Other atoms first have to leave theirs.", "simulation": "Our own mean-field rate equations, with 15 sites a nm² and nothing fitted to measurements, ran from the clean face for up to 100 cycles. Residues can go on building up for thousands, so even a growth that isn't marked as still changing may later fall, or stop. By-products never return, one with a metal, Si or B but no C or H leaves no faster than its vapour pressure in that functional allows (where it isn't also a reactant, and the calculated solids and 100 Pa of O2 can make it up; RPBE's is often many powers of ten above the others', and can give false etching), and the face keeps its structure. In a cycle, residues stay on top and block the face, and a solid that their chemical potentials favour is only noted. The precursor was also run by itself, on the steps that all its cycles on this face share, and once more with its metal's carbides, nitrides, oxides and phosphides free to grow and one atomic layer of the film within reach. Any carbon of its own can also become graphite, with no barrier, in a third such run, and in no other. In those three its own O, and its N except on a nitride, are crowded as its other fragments are. No other solid has a surface of its own, so the model can miss the growth of an oxide that ends a real window. The cycles ended sooner only where they repeated exactly, or were very slow to integrate. Any others are marked as still changing if their deposit varied by over 5% plus 0.005 atoms a nm² in the last 30, unless they swing. A swing's mean can depend on the time steps. Bare foreign adatoms that are under 1e-20 a site name no solid, unless the face also holds islands of them, or bare carbon chains.", "crowding": "A fragment's binding weakens as in DFT's layers of it, or of one with the same two or more atoms other than H, and steeply beyond the densest, which a small cell can make too sharp for a large ligand. Any other, and NH3, is raised by the layer's spreading pressure times its van der Waals footprint, and if it's volatile by at most its binding. Any attraction in DFT's layers is left out, unless single atoms gather into islands. A gas with a calculated vapour pressure counts as volatile above 1e-4 Pa, a sharp switch that can itself start or stop the growth. Only this cycle's own layers lend their curves, so another cycle on this face may crowd the same fragment differently. A molecule that may lie on top of the layer takes almost no room, so one that evaporates slowly can pile up past a layer. A metal complex's saddle is raised as its reactants are, and any other by the mean of its two sides. There are no hydrogen bonds between unlike species, so NH3 and H2O are hindered too much. In 5678 of our rev-vdW-DF2 calculations of a fragment or a saddle in a layer of another, made after this rule was chosen, the mean rise was 0.52 eV, and 0.80 eV by this rule, whose mean error was 0.50 eV (77% of the rises' mean size). 40% of those layers were of O, CO, Cl or F, and 75% on pure metals. A full layer can jam, since a step's products need their whole size in it, which can give a false lack of growth. Growth can be very sensitive to those sizes: making one residue 7% smaller cut one cycle's a hundredfold, and giving fragments that differ only in H their own sizes, in place of one, moved some onsets by over 200 K, in several functionals alike. The model also assumes that H crowds only H, that bare metal atoms crowd only each other, that a co-reactant's own O, N, halogen, Si, B, Al or Zn species crowd only each other (but for O beside a halide or oxide precursor), and that all the rest crowd each other. In DFT's layers those groups do crowd each other. The assumption stands in for a real layer's defects and for reactions on top of it, so the groups' amounts can add up to more than a real face holds. One further run has a single group. Where a layer was calculated in two cells, and its lone fragment binds more strongly in the wider one than in the narrower, that gain counts as part of the crowding here, also for the fragments that take its curve, and so isn't in the printed steps."}, "checks_against_measurements": ["This model missed our pass mark against published processes (70% of each outcome right, and temperatures within 50 K, better than guessing their median and 75% in order). So did an earlier version, whose cases guided its changes. It ran at its own doses, on flat faces, and is fitted to no case, but wasn't built blind to any. Growth counted, self-limited or not, at any temperature that the paper tried, unless one foreign solid stayed favoured. The figures are rev-vdW-DF2's. Its new cases are too few for a pass. Of 6 processes that grew the metal, it grew it in 3, but all of those are just old cases with one more dose. In 6 that grew an oxide or a nitride, it grew no metal, but nothing else either. For 7 precursors, its temperatures of decomposition were a mean 219 K from the published ones (42% of the absolute temperature; +162 K with its sign), or 120 K (23%; +40 K) if their carbon can become graphite, against 85 K for guessing their median. Many of the published ones are only upper bounds, and one is disputed. On the old cases, which are no test of the changes, it grew the metal in 19 of the 24 that did (RPBE in 4, and rev-vdW-DF2 in 2 if every adsorbate crowds every other), and wrongly in 3 of the 11 that didn't. It was off by 78 K (16%; +58 K) in 18 lowest reported temperatures of growth, against 47 K for guessing, and by 267 K (50%; +255 K) in 8 of decomposition, or 126 K (24%; +37 K) with graphite, against 86 K. Temperatures outside 50 to 650 °C count as those ends, and without graphite 9 of the 15 precursors didn't decompose below 650 °C. Most of the processes that grew the metal burn the ligands of Ru, Rh or Ir, and none confirms the model's growth from a chloride, or of a silicide or an aluminide.", "Against the tabulated enthalpies of 26 whole reactions of 12 precursors (halides, carbonyls and RuO₄), for each molecule of precursor, the mean absolute error was 1.57 eV (47% of the mean size) in rev-vdW-DF2, 1.59 (47%) in r²SCAN+rVV10, 1.94 (57%) in optB88-vdW and 1.76 (52%) in RPBE. Every one was too far uphill in every method, so the methods' spread doesn't show this error. VASP repeated three of them in all but RPBE, and was a further 0.05 to 0.36 eV uphill (2% to 13% of the error). In rev-vdW-DF2, 93 differences between them of over 0.3 eV (5.1 on average) were 15% off, and 95% had the right sign. So rev-vdW-DF2 missed our pass mark (0.5 eV and 15%). For 3 that burn two precursors' ligands, the mean absolute error was 5.53 eV (8.9% of the mean size) in rev-vdW-DF2, 4.46 (7.1%) in r²SCAN+rVV10, 5.67 (9.1%) in optB88-vdW and 4.88 (7.8%) in RPBE. So rev-vdW-DF2 missed our pass mark (the same).", "Against 15 barriers of small molecules on Ru, Rh, Ir and NiAl, derived from measurements (three are those of functionals that match molecular beams, one of them RPBE), the mean absolute error was 0.41 eV (46% of the mean size) in rev-vdW-DF2, 0.50 (55%) in r²SCAN+rVV10, 0.35 (39%) in optB88-vdW and 0.16 (18%) in RPBE. On average rev-vdW-DF2 put the 7 from the gas 0.56 eV (77%) too low, the 5 splittings on the surface 0.29 eV (31%) too low and the 3 recombinations 0.28 eV (22%) too high. In rev-vdW-DF2, 29 differences between them of over 0.2 eV (0.87 on average) were 58% off, and 86% had the right sign. So rev-vdW-DF2 missed our pass mark (0.2 eV and 25%, with differences under 50% off and 85% right in sign). RPBE met it. Trends between faces are barely tested. No measured case had a halogen, a precursor or a large ligand, or was on Mo or a silicide.", "Against 9 binding energies of H, O and small molecules on Ru, Rh and Ir, derived from measurements, the mean absolute error was 0.33 eV (29% of the mean size) in rev-vdW-DF2, 0.49 (43%) in r²SCAN+rVV10, 0.33 (29%) in optB88-vdW and 0.29 (25%) in RPBE. In rev-vdW-DF2, all of them were too strong. RPBE's error is mostly that of NH₃ and two alkanes, which it binds too weakly or not at all. In rev-vdW-DF2, 7 differences between them of over 0.2 eV (0.61 on average) were 25% off, and 100% had the right sign. So rev-vdW-DF2 missed our pass mark (0.2 eV and 25%, with differences under 50% off and 85% right in sign). Trends between faces are barely tested. No measured case had a halogen, a precursor or a large ligand, or was on Mo or a compound."], "this_network": {"fragments": 85, "steps": {"with a saddle": 111, "with no saddle on their lowest proposed path": 1, "with an estimated top": 2}, "layers": 11}, "how_steps_are_given": "Each functional's list is the reaction energy and the barrier (electronic, in eV), and log10 of the rate constant per second at 200, 300 and 400 °C. All are for the bare face, and count from reactants that lie apart, so crowding changes them. A rate is the constant times each reactant's coverage, and a landing's is for one site at its dose's pressure. The bonds and the prefactor are rev-vdW-DF2's, and the prefactor goes with the electronic barrier at 300 °C. The lists of fastest steps rank only scissions, chosen transfers and desorption, and not additions or most other reverse steps, which may be faster.", "cycle": {"simulation": "rev-vdW-DF2's at 350 °C", "outcome": "self-limited growth, with solid C favoured", "its last cycle's balance for each Ir atom, to two figures, without traces but with side reactions, which an endless supply of gas can make huge": "Ir(EtCp)(CO)2(g) → Ir(s) + cyclo[C(CHCH3)CHCHCHCH](g) + 2 CO(g) + 0.5 H2(g)", "doubt": "For its gases to leave at 350 °C, the model's crowding has to weaken their binding: cyclo[C(CHCH3)CHCHCHCH]'s by at least 1.1 eV. On a real face they may stay, or react in another way.", "route": "One closed route along that cycle's net flows, for one unit of Ir. Others run beside it, so its net reaction needn't be the balance. On balance this route takes up no CH3CH(CH3)OH.", "net": {"reaction": "Ir(EtCp)(CO)2(g) → Ir(s) + cyclo[C(CHCH3)CHCHCHCH](g) + 2 CO(g) + 1/2 H2(g)", "electronic energy, and free energy at 200, 300 and 400 °C with each gas at 1 bar, in eV": {"rev-vdW-DF2": [2.37, 0.34, -0.03, -0.39], "r²SCAN+rVV10": [2.62, 0.59, 0.22, -0.14], "optB88-vdW": [2.28, 0.25, -0.11, -0.48], "RPBE": [2.29, 0.26, -0.11, -0.47]}, "agreement": "The functionals disagree on the sign at 300 °C, where they differ by up to 0.33 eV, or 281% of its mean size.", "by_other_methods": {"about": "Enthalpy at 298 K, partly from measurement. The gases and the solid's free atoms are in each method, in Gaussians, with rev-vdW-DF2's vibrations. The atoms condense by their elements' measured enthalpies of sublimation (CRC Handbook, 2000), and a compound forms from its elements in rev-vdW-DF2. It has no spin–orbit coupling, whose lowering of a heavy atom would put deposition further downhill. No rate or simulation uses it. Against the tabulated enthalpies of 12 reductions of gaseous halides and oxides by H₂, the mean absolute error was 0.46 eV (20% of the mean size) in ωB97M-V, 0.55 (23%) in ωB97M(2) and 0.35 (15%) in CCSD(T). So ωB97M-V missed our pass mark (0.5 eV and 15%). On the 26 reactions by which the slabs' methods were checked, the mean absolute error was 0.72 eV (21% of the mean size) in ωB97M-V, 0.85 (25%) in ωB97M(2) and 0.32 (9.4%) in CCSD(T). On the 3 that burn ligands, the mean absolute error was 1.68 eV (2.7% of the mean size) in ωB97M-V, 1.68 (2.7%) in ωB97M(2) and 0.32 (2.1%) in CCSD(T) (on the 1 that gave a value). No scored case had Rh or Ir.", "enthalpy_at_25_°C_eV": {"CCSD(T)": 2.09, "ωB97M-V": 1.91, "ωB97M(2)": 2.76}}}, "doses": [{"dose": "Ir(EtCp)(CO)2", "sum": "Ir(EtCp)(CO)2(g) → Ir(s) + cyclo[C(CHCH3)CHCHCHCH](g) + 2 CO(g) + 1/2 H2(g)", "steps": [{"step": "Ir(EtCp)(CO)2(g) → Ir(EtCp)(CO)2*", "rev-vdW-DF2": [-3.63, 0.0, 3.6, 3.6, 3.6], "r²SCAN+rVV10": [-4.21, 0.0, 3.6, 3.6, 3.6], "optB88-vdW": [-3.58, 0.0, 3.6, 3.6, 3.6], "RPBE": [-1.08, 0.0, 3.6, 3.6, 3.6]}, {"step": "Ir(EtCp)(CO)2* → Ir(EtCp)(CO)* + CO*", "rev-vdW-DF2": [-0.57, 0.19, 10.5, 10.9, 11.3], "r²SCAN+rVV10": [-0.64, 0.17, 10.7, 11.2, 11.4], "optB88-vdW": [-0.61, 0.15, 11.0, 11.3, 11.6], "RPBE": [-1.18, 0.0, 13.0, 13.1, 13.1], "bonds_at_the_saddle": "Ir–C 2.38 Å", "log10_prefactor": 12.6}, {"step": "Ir(EtCp)(CO)* → Ir(EtCp)* + CO*", "rev-vdW-DF2": [-0.27, 0.07, 12.0, 12.1, 12.2], "r²SCAN+rVV10": [-0.31, 0.04, 12.3, 12.3, 12.4], "optB88-vdW": [-0.29, 0.05, 12.1, 12.2, 12.3], "RPBE": [-0.48, 0.05, 12.2, 12.3, 12.3], "bonds_at_the_saddle": "Ir–C 2.48 Å", "log10_prefactor": 12.7}, {"step": "Ir(EtCp)* → Ir(cyclo[C(CHCH3)CHCHCHCH])* + H*", "rev-vdW-DF2": [0.16, 0.78, 5.8, 7.0, 7.9], "r²SCAN+rVV10": [0.04, 0.83, 5.3, 6.6, 7.5], "optB88-vdW": [0.23, 0.81, 5.5, 6.8, 7.7], "RPBE": [0.61, 0.95, 4.0, 5.5, 6.6], "bonds_at_the_saddle": "C–H 1.87 Å", "log10_prefactor": 13.9}, {"step": "Ir(cyclo[C(CHCH3)CHCHCHCH])* → Ir* + cyclo[C(CHCH3)CHCHCHCH]*", "rev-vdW-DF2": [-0.03, 0.7, 2.7, 4.2], "r²SCAN+rVV10": [-0.05, 1.29, -0.6, 1.7, 3.3], "optB88-vdW": [0.04, 0.7, 2.7, 4.2], "RPBE": [0.49, -5.0, -2.0, 0.2], "bonds_at_the_saddle": "Ir–C 2.68 Å", "log10_prefactor": 13.0}, {"step": "cyclo[C(CHCH3)CHCHCHCH]* → cyclo[C(CHCH3)CHCHCHCH](g)", "rev-vdW-DF2": [3.68, 3.68, -19.0, -12.3, -7.5], "r²SCAN+rVV10": [4.26, 4.26, -25.1, -17.3, -11.8], "optB88-vdW": [3.48, 3.48, -16.8, -10.5, -6.0], "RPBE": [1.67, 1.67, 2.4, 5.4, 7.5], "log10_prefactor": 20.1}, {"step": "CO* → CO(g)", "times": "2", "rev-vdW-DF2": [2.18, 2.18, -6.5, -2.7, 0.0], "r²SCAN+rVV10": [2.43, 2.43, -9.2, -4.8, -1.8], "optB88-vdW": [2.13, 2.13, -6.0, -2.3, 0.4], "RPBE": [1.8, 1.8, -2.5, 0.7, 2.9], "log10_prefactor": 16.5}, {"step": "2 H* → H2*", "times": "1/2", "rev-vdW-DF2": [0.96, 1.01, 4.0, 6.0, 7.3], "r²SCAN+rVV10": [1.18, 1.19, 2.2, 4.4, 6.0], "optB88-vdW": [0.88, 0.95, 4.7, 6.5, 7.8], "RPBE": [0.77, 0.93, 4.9, 6.7, 7.9], "bonds_at_the_saddle": "H–H 0.76 Å", "log10_prefactor": 14.9}, {"step": "H2* → H2(g)", "times": "1/2", "rev-vdW-DF2": [0.05, 0.05, 11.1, 11.0, 11.0], "r²SCAN+rVV10": [0.06, 0.06, 11.0, 10.9, 10.9], "optB88-vdW": [0.06, 0.06, 11.0, 10.9, 10.9], "RPBE": [-0.02, 0.0, 11.8, 11.6, 11.5], "log10_prefactor": 11.4}, {"step": "Ir* → Ir(s)", "reaction_energy_eV": {"rev-vdW-DF2": -1.83, "r²SCAN+rVV10": -1.93, "optB88-vdW": -1.73, "RPBE": -1.72}}]}]}, "competing_reactions": {"fastest_steps_of_each_reactant_and_ligand": {"Ir(EtCp)(CO)2*": [{"step": "Ir(EtCp)(CO)2* → Ir(EtCp)(CO)* + CO*", "values": "as above"}, {"step": "Ir(EtCp)(CO)2* → Ir(CO)2* + (EtCp)*", "rev-vdW-DF2": [-0.22, 0.39, 9.1, 9.9, 10.4], "r²SCAN+rVV10": [-0.24, 0.41, 9.0, 9.7, 10.2], "optB88-vdW": [-0.21, 0.43, 8.7, 9.5, 10.0], "RPBE": [-0.48, 0.29, 10.2, 10.7, 11.1], "bonds_at_the_saddle": "Ir–C 2.39 Å", "log10_prefactor": 13.3}, {"step": "Ir(EtCp)(CO)2* → Ir(cyclo[C(CHCH3)CHCHCHCH])(CO)2* + H*", "rev-vdW-DF2": [-0.65, 0.57, 8.7, 9.5, 10.0], "r²SCAN+rVV10": [-0.85, 0.61, 8.2, 9.1, 9.7], "optB88-vdW": [-0.53, 0.59, 8.5, 9.3, 9.9], "RPBE": [-0.44, 0.62, 8.2, 9.0, 9.7], "bonds_at_the_saddle": "C–H 1.59 Å", "log10_prefactor": 14.5}, {"step": "Ir(EtCp)(CO)2* → Ir(EtCp)(CO)2(g)", "rev-vdW-DF2": [3.63, 3.63, -19.4, -12.6, -7.9], "r²SCAN+rVV10": [4.21, 4.21, -25.5, -17.7, -12.2], "optB88-vdW": [3.58, 3.58, -18.7, -12.1, -7.4], "RPBE": [1.08, 1.08, 7.8, 9.8, 11.2], "log10_prefactor": 19.4}], "CH3CH(CH3)OH*": [{"step": "CH3CH(CH3)OH* → CH3CH(CH3)OH(g)", "rev-vdW-DF2": [0.86, 0.86, 8.1, 9.6, 10.6], "r²SCAN+rVV10": [1.09, 1.09, 5.7, 7.6, 8.9], "optB88-vdW": [0.91, 0.91, 7.6, 9.1, 10.2], "RPBE": [-0.03, 0.0, 13.0, 13.1, 13.1], "log10_prefactor": 17.2}, {"step": "CH3CH(CH3)OH* → CH3CH(CH3)O* + H*", "rev-vdW-DF2": [0.05, 0.71, 7.0, 8.0, 8.6], "r²SCAN+rVV10": [-0.05, 0.75, 6.6, 7.6, 8.3], "optB88-vdW": [0.05, 0.75, 6.6, 7.6, 8.3], "RPBE": [0.33, 0.9, 5.0, 6.3, 7.2], "bonds_at_the_saddle": "O–H 1.46 Å", "log10_prefactor": 14.2}, {"step": "CH3CH(CH3)OH* → CH3C(CH3)OH* + H*", "rev-vdW-DF2": [-0.17, 0.8, 6.6, 7.8, 8.7], "r²SCAN+rVV10": [-0.3, 0.85, 6.1, 7.4, 8.4], "optB88-vdW": [-0.1, 0.86, 5.9, 7.3, 8.3], "RPBE": [0.25, 0.94, 5.1, 6.6, 7.7], "bonds_at_the_saddle": "C–H 1.86 Å", "log10_prefactor": 14.9}], "(EtCp)*": [{"step": "(EtCp)* → cyclo[C(CHCH3)CHCHCHCH]* + H*", "rev-vdW-DF2": [-0.56, 0.42, 9.7, 10.3, 10.8], "r²SCAN+rVV10": [-0.69, 0.35, 10.5, 10.9, 11.3], "optB88-vdW": [-0.5, 0.51, 8.7, 9.5, 10.0], "RPBE": [-0.36, 0.56, 8.2, 9.0, 9.7], "bonds_at_the_saddle": "C–H 1.39 Å", "log10_prefactor": 14.0}], "CO*": [{"step": "CO* → CO(g)", "values": "as above"}, {"step": "CO* → C* + O*", "rev-vdW-DF2": [1.25, 3.12, -20.5, -14.8, -10.8], "r²SCAN+rVV10": [1.18, 3.24, -21.8, -15.9, -11.8], "optB88-vdW": [1.36, 3.23, -21.7, -15.8, -11.7], "RPBE": [1.66, 3.49, -24.5, -18.1, -13.6], "bonds_at_the_saddle": "C–O 1.82 Å", "log10_prefactor": 12.6}]}, "the_precursor_alone": {"about": "One dose and purge of the precursor on the clean face at 400 °C, in rev-vdW-DF2's simulation.", "gases_given_off_less_taken_up_per_nm2": {"CO(g)": 47, "Ir(EtCp)(CO)2(g)": -23, "cyclo[C(CHCH3)CHCHCHCH](g)": 20, "H2(g)": 19, "C2H2(g)": 0.14}, "left_on_each_nm2": {"CCHCHCCHC*": 2.3, "CCHCHC(C)CHC*": 1.0}, "one_of_its_routes": "Ir(EtCp)(CO)2(g) → Ir(s) + cyclo[C(CHCH3)CHCHCHCH](g) + 2 CO(g) + 1/2 H2(g)", "steps": [{"step": "Ir(EtCp)(CO)2(g) → Ir(EtCp)(CO)2*", "values": "as above"}, {"step": "Ir(EtCp)(CO)2* → Ir(EtCp)(CO)* + CO*", "values": "as above"}, {"step": "Ir(EtCp)(CO)* → Ir(EtCp)* + CO*", "values": "as above"}, {"step": "Ir(EtCp)* → Ir(cyclo[C(CHCH3)CHCHCHCH])* + H*", "values": "as above"}, {"step": "Ir(cyclo[C(CHCH3)CHCHCHCH])* → Ir* + cyclo[C(CHCH3)CHCHCHCH]*", "values": "as above"}, {"step": "cyclo[C(CHCH3)CHCHCHCH]* → cyclo[C(CHCH3)CHCHCHCH](g)", "values": "as above"}, {"step": "CO* → CO(g)", "times": "2", "values": "as above"}, {"step": "2 H* → H2*", "times": "1/2", "values": "as above"}, {"step": "H2* → H2(g)", "times": "1/2", "values": "as above"}, {"step": "Ir* → Ir(s)", "values": "as above"}]}, "by_thermodynamics": {"about": "Each reactant's most favourable overall reaction by itself or with the film, whatever its rate, among the calculated solids and this network's gases, by rev-vdW-DF2's free energy at 300 °C.", "Ir(EtCp)(CO)2": {"reaction": "Ir(EtCp)(CO)2(g) → Ir(s) + 23/4 C(s) + CO2(g) + 9/4 CH4(g)", "electronic energy, and free energy at 200, 300 and 400 °C with each gas at 1 bar, in eV": {"rev-vdW-DF2": [-3.76, -4.97, -5.19, -5.4], "r²SCAN+rVV10": [-3.87, -5.07, -5.3, -5.51], "optB88-vdW": [-3.78, -4.99, -5.21, -5.42], "RPBE": [-2.79, -4.0, -4.22, -4.43]}, "agreement": "The functionals agree on the sign at 300 °C, where they differ by up to 1.08 eV, or 22% of its mean size."}, "CH3CH(CH3)OH": {"reaction": "CH3CH(CH3)OH(g) → 1/2 C(s) + 1/2 CO2(g) + 2 CH4(g)", "electronic energy, and free energy at 200, 300 and 400 °C with each gas at 1 bar, in eV": {"rev-vdW-DF2": [-0.65, -1.7, -1.89, -2.07], "r²SCAN+rVV10": [-0.63, -1.68, -1.87, -2.05], "optB88-vdW": [-0.7, -1.75, -1.94, -2.12], "RPBE": [-0.94, -1.99, -2.18, -2.36]}, "agreement": "The functionals agree on the sign at 300 °C, where they differ by up to 0.31 eV, or 16% of its mean size."}}, "decomposition_in_the_gas": {"method": "Single points in Gaussian bases in our DFT code, on PBE0-D3(BJ) structures, for the single steps that a search with the learned potential OrbMol-v2 found likeliest. Saddles have transition-state theory's rates, and bonds that break without one a ceiling, from rejoining at every collision. The rates are for 10 Pa of the vapour in 100 Pa of N2, and are forward ones alone, so less is lost where the products rejoin. Surfaces, chains and routes of several steps aren't counted, and can be far faster. Against 5 measured rates of silanes' and aluminium alkyls' eliminations at high pressure, the rates were off by a mean factor of 18.1 in ωB97M-V, 19.8 in PBE0-D3(BJ) and 86.0 in r²SCAN-D4. As free-energy barriers, in ωB97M-V, 8 differences between them of over 0.2 eV (0.68 on average) were 29% off, and 100% had the right sign. So ωB97M-V missed our pass mark (tenfold, with differences under 50% off and 85% right in sign). No transition metal's rate was checked, nor the slowing at low pressure. These rates aren't in the simulation.", "Ir(EtCp)(CO)2": {"fastest_at_400_°C": "Ir(EtCp)(CO)2 → Ir(EtCp)(CO) + CO", "doubts": ["Some of these results are doubtful; see the notes after them."], "log10 of a ceiling on the calculated channels' forward rate per second at 200, 300 and 400 °C": {"ωB97M-V": [-11.0, -5.8, -2.2], "PBE0-D3(BJ)": [-13.9, -8.2, -4.2], "r²SCAN-D4": [-14.0, -8.2, -4.2], "ωB97M(2)": [-13.7, -8.0, -4.0], "CCSD(T)": [-12.3, -6.9, -3.1]}, "notes_on_the_results": {"doubts": ["The fastest channel, Ir(EtCp)(CO)2 → Ir(EtCp)(CO) + CO, needs a change of spin, so its real rate may be lower by many powers of ten."]}}, "CH3CH(CH3)OH": {"fastest_at_400_°C": "CH3CH(CH3)OH → CH3CHCH2 + H2O", "log10 of the calculated channels' forward rate per second at 200, 300 and 400 °C": {"ωB97M-V": [-16.1, -10.9, -7.3], "PBE0-D3(BJ)": [-15.7, -10.5, -6.9], "r²SCAN-D4": [-14.0, -9.2, -5.6], "ωB97M(2)": [-16.6, -11.3, -7.6], "CCSD(T)": [-16.9, -11.6, -7.8]}}}}, "simulated_growth": {"about": "Simulated every 25 °C. Growth is the metal's atoms a nm² in the last cycle, and counts from 0.15. It's unlimited, as in chemical vapour deposition, if it's over 30 or if a dose of the precursor by itself still deposits over a quarter as much after 200 to 1,900 s of it, on the shared steps, which lack any traps or routes that this cycle's add. That deposit may then still be changing, by tenfold or more. What one reactant deposits otherwise is named at about that share, and etching is a net loss of the metal. Such rates assume an endless supply of gas. Self-limited growth needn't be saturated, since the cycle may clear the residues that stop a reactant by itself. A window is where growth is self-limited, the metal's share of the deposit is within 9 at.% of the film's, the precursor doesn't go on depositing with its residues, and no foreign solid is named. One is named only if it's favoured at the end of every dose (in unlimited growth, of the precursor's), among the elements and the incomplete set of compounds, nearly all binary, that were calculated. The face also has to hold over one atom a nm² of each of its foreign elements, even if only in whole ligands, so a solid may be favoured within a window too. Of several, the one that gains most for each of its atoms is named, though another may be more stable. Where the cycles swing, and no solid passes that test in all of them, one that passes it in over half of them is named. Wherever growth passed those tests as self-limited, up to five cycles were also run with the precursor's dose 100 times as long, and likewise with that of any co-reactant with Al or Zn. The precursor's part of a deposit is its metal, and that co-reactant's is all the rest. Unless that part was then under 4.5 atoms a nm², or under 7.5 times the usual growth, whole runs followed with the dose 10 and 100 times as long, and one that swings gives its mean. A rise from one length to the next is steep if each usual dose's length adds over 0.15 atoms a nm², and over a quarter of the usual growth. Growth doesn't count as self-limited where that part passes 45 atoms a nm² (80 for the precursor on a metal, with a co-reactant of Si or B, or with one of Al or Zn where the precursor alone deposits under 0.15) with or after a steep rise, even if it then levels off. Where the hundredfold dose gave under 45, but over 13.5 and over 22.5 times the usual growth, a dose 1,000 times as long was run too, which counts only if its own rise is steep. All those runs start from the clean face, which a longer dose can poison sooner, so a rise can be missed. The amounts are given up to 400 °C, and not for the further runs. All four functionals put every checked deposition from a halide, a carbonyl or RuO4 too far uphill, by about half of its enthalpy's mean size, so a lack of growth, or etching, may be false even where they agree.", "doubt": "At 575 °C in rev-vdW-DF2 the deposit rises in step with the precursor's dose, though the precursor alone deposits almost nothing. That run has only the shared steps, and may crowd the precursor's own O, N or Si differently, so either result may be false. As the precursor lands, a ligand already lets go of much of its hold on the metal, so its binding includes that, and its first barriers aren't those of the whole molecule. Whether a search finds such a form is partly chance, and can make similar precursors' binding differ by over 2 eV. The precursor's carbon has no sink in the model's main runs, so any that stays shuts the face, and limits the growth by assumption. A lack of deposition by the precursor alone, or a window's upper end, is therefore no sign that it's stable. In the other limit, if its carbon can also become graphite with no barrier, which may be too easy, the precursor alone first goes on depositing at 225 °C in rev-vdW-DF2. Only bare C atoms and chains become graphite, so any other fragments can jam the face, and delay that by over 100 K. Growth counts as self-limited at 300 to 375 °C in rev-vdW-DF2; 325 to 425 °C in optB88-vdW, though it's unlimited at a lower temperature. Only thresholds tell the two apart, so it may still rise in step with the dose. ", "rev-vdW-DF2": {"outcomes": {"50 °C": "no growth of Ir", "75 to 225 °C": "no growth of Ir, with solid C favoured", "250 to 275 °C": "unlimited growth, with solid C favoured", "300 to 375 °C": "self-limited growth, with solid C favoured", "400 to 550 °C": "no growth of Ir, with solid C favoured", "575 °C": "growth, with solid C favoured; the deposit rises steeply with a longer dose of Ir(EtCp)(CO)2, to several layers", "600 to 650 °C": "unlimited growth, with solid C favoured"}, "°C": [100, 150, 200, 250, 300, 350, 400], "Ir in a cycle": [0, 0, 0.039, 0.33, 1.8, 0.36, 0], "Ir from the precursor alone, with no sink for its carbon": [0, 0.0062, 0.027, 0.28, 0.052, 0, 0], "Ir from the precursor alone, if its residues can form solids, and its carbon graphite, with no barrier": [0, 0.0062, 0.029, 0.74, 1.4, 2.1, 43], "atoms a nm² in a cycle with longer doses of Ir(EtCp)(CO)2": {"300 °C, where a longer dose's amounts are still changing": {"times as long": [1, 10, 100], "Ir": [1.8, 1.4, 0.97]}, "325 °C, where a longer dose's amounts are still changing": {"times as long": [1, 10, 100], "Ir": [1.4, 0.5, 0]}}, "still_changing_in_the_last_cycle": "225 and 275 to 375 °C", "earlier_cycles_that_did_grow_where_the_last_doesn't,_if_ten_or_more": {"225 °C": 70}, "where_the_layer_swings_from_cycle_to_cycle_so_that_the_last_ones'_mean_is_given": "575 °C", "C left in broken ligands by its first dose": [13, 20, 20, 20, 20, 20, 21], "at_225_°C_where_the_cycles_give_no_growth": {"left_on_each_nm2": {"CCHCHC(C)CHC*": 2.8, "CCHCHCCHC*": 0.13}, "most_limiting_step": "None was confirmed. Making Ir(cyclo[C(CHCH3)CHCHCHCH])* → Ir* + cyclo[C(CHCH3)CHCHCHCH]* ten times faster both ways raises the growth a few cycles later from 0.13 to 0.44, the most of 7 tried that pile up no residue, but that gain fades. Over the last 20 of 200 more cycles the mean growth is 0.12 with that haste, and 0.11 without. No other step was followed so long."}}, "r²SCAN+rVV10": {"outcomes": {"50 °C": "no growth of Ir, with solid C favoured", "75 °C": "no growth of Ir", "100 to 650 °C": "no growth of Ir, with solid C favoured"}, "°C": [100, 150, 200, 250, 300, 350, 400], "Ir in a cycle": [0, 0, 0, 0.025, 0.14, 0.069, 0.039], "Ir from the precursor alone, with no sink for its carbon": [0.0088, 0, 0, 0.018, 0.029, 0.014, 0], "Ir from the precursor alone, if its residues can form solids, and its carbon graphite, with no barrier": [0.0088, 0, 0, 0.03, 0.16, 8.4, 0.91], "still_changing_in_the_last_cycle": "300 to 375 °C", "earlier_cycles_that_did_grow_where_the_last_doesn't,_if_ten_or_more": {"300 °C": 92, "325 °C": 90, "350 °C": 57, "375 °C": 29}, "C left in broken ligands by its first dose": [13, 15, 20, 20, 20, 20, 21], "at_400_°C_where_the_cycles_give_no_growth": {"left_on_each_nm2": {"CCHCHCCHC*": 3.3, "CCHCHC(C)CHC*": 0.26}, "most_limiting_step": "cyclo[C(CHCH3)CHCHCHCH]* → cyclo[C(CHCH3)CHCHCHCH](g), in the dose and purge of Ir(EtCp)(CO)2. Its barrier on the bare face is 4.26 eV. Made ten times faster both ways, it raises the growth a few cycles later from 0.038 to 0.31, the most of 8 tried that pile up no residue. Over the last 20 of 200 more cycles the mean growth is 0.1 with that haste, and 2.7e-08 without."}}, "optB88-vdW": {"°C": [100, 150, 200, 250, 300, 350, 400], "Ir in a cycle": [0.041, 0.055, 0.47, 5.5, 25, 10, 4.1], "Ir from the precursor alone, with no sink for its carbon": [0.026, 0.037, 0.37, 3.9, 9.9, 0, 0], "Ir from the precursor alone, if its residues can form solids, and its carbon graphite, with no barrier": [0.026, 0.037, 0.37, 4.9, 18, 210, 350], "atoms a nm² in a cycle with longer doses of Ir(EtCp)(CO)2": {"325 °C, where a longer dose's amounts are still changing": {"times as long": [1, 10, 100], "Ir": [28, 28, 25]}, "350 °C, where a longer dose's amounts are still changing": {"times as long": [1, 10, 100], "Ir": [10, 18, 30]}, "375 °C, where a longer dose's amounts are still changing": {"times as long": [1, 10, 100], "Ir": [6.6, 10, 0]}}, "still_changing_in_the_last_cycle": "75 to 150 and 225 to 425 °C", "earlier_cycles_that_did_grow_where_the_last_doesn't,_if_ten_or_more": {"100 °C": 33, "125 °C": 34, "150 °C": 28, "175 °C": 34}, "C left in broken ligands by its first dose": [11, 17, 19, 19, 19, 20, 21], "at_175_°C_where_the_cycles_give_no_growth": {"left_on_each_nm2": {"CCHCHC(C)CHC*": 2.8}, "most_limiting_step": "None was confirmed. Making Ir(cyclo[C(CHCH3)CHCHCHCH])(CO)2* → Ir(CO)2* + cyclo[C(CHCH3)CHCHCHCH]* ten times faster both ways raises the growth a few cycles later from 0.12 to 1, the most of 8 tried that pile up no residue, but that gain fades. Over the last 20 of 200 more cycles the mean growth is 0.12 with that haste, and 0.1 without. No other step was followed so long."}}, "RPBE": {"outcomes": {"50 to 100 °C": "no growth of Ir", "125 to 275 °C": "no growth of Ir, with solid C favoured", "300 to 650 °C": "unlimited growth, with solid C favoured"}, "°C": [100, 150, 200, 250, 300, 350, 400], "Ir in a cycle": [0, 0, 0, 0.0088, 0.24, 1.9, 4.4], "Ir from the precursor alone, with no sink for its carbon": [0, 0, 0, 0, 0.078, 1.1, 4.4], "Ir from the precursor alone, if its residues can form solids, and its carbon graphite, with no barrier": [0, 0, 0, 0, 0.078, 1.1, 6.2], "C left in broken ligands by its first dose": [0, 0.056, 0.37, 1.6, 5.1, 6.5, 1.2], "at_275_°C_where_the_cycles_give_no_growth": {"left_on_each_nm2": {"Ir(EtCp)*": 1.4, "Ir(cyclo[C(CHCH3)CHCHCHCH])*": 0.95}, "most_limiting_step": "Ir(cyclo[C(CHCH3)CHCHCHCH])* → Ir* + cyclo[C(CHCH3)CHCHCHCH]*, in the dose and purge of CH3CH(CH3)OH. Made ten times faster both ways, it raises the growth a few cycles later from 0.05 to 0.27, the most of 7 tried that pile up no residue. Over the last 20 of 200 more cycles the mean growth is 0.26 with that haste, and 0.05 without. It makes a bare adatom, which real growth may not need."}}, "rev-vdW-DF2, if every adsorbate crowds every other": {"50 to 75 °C": "no growth of Ir", "100 °C": "unlimited growth", "125 to 175 °C": "unlimited growth, with solid C favoured", "200 °C": "no growth of Ir, with solid C favoured", "225 to 275 °C": "unlimited growth, with solid C favoured", "300 °C": "growth, with solid C favoured; the deposit rises steeply with a longer dose of Ir(EtCp)(CO)2, to several layers", "325 to 375 °C": "self-limited growth, with solid C favoured", "400 to 475 °C": "no growth of Ir, with solid C favoured", "500 to 650 °C": "unlimited growth, with solid C favoured"}}, "one_simulated_cycle": {"about": "Cycle 100 of rev-vdW-DF2's simulation at 350 °C, on each nm². Only the largest amounts are given.", "doses": [{"dose": "Ir(EtCp)(CO)2", "gases_given_off_less_taken_up": {"CO(g)": 0.72, "Ir(EtCp)(CO)2(g)": -0.36, "cyclo[C(CHCH3)CHCHCHCH](g)": 0.36, "H2(g)": 0.18}, "left_after_its_purge": {"CCHCHCCHC*": 3.2, "CCHCHC(C)CHC*": 0.28}}, {"dose": "CH3CH(CH3)OH", "gases_given_off_less_taken_up": {}, "left_after_its_purge": {"CCHCHCCHC*": 3.2, "CCHCHC(C)CHC*": 0.29}}]}, "simulated_window_up_to_400_°C": {"rev-vdW-DF2": "none", "r²SCAN+rVV10": "none", "optB88-vdW": "none", "RPBE": "none", "agreement": "No functional has one.", "rev-vdW-DF2, if every adsorbate crowds every other": "none", "self-limited growth, without the window's other conditions": {"rev-vdW-DF2": "300 to 375 °C", "r²SCAN+rVV10": "none", "optB88-vdW": "325 to 400 °C", "RPBE": "none"}}}